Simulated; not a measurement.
{"formula": "KAg5S3", "space_group": "P-62c", "property": "point defect", "of": {"defect": "interstitial S"}, "method": {"name": "HSE06 supercell at one k-point, with the atoms held where r²SCAN left them after a search in PBEsol, and corrected for its size", "program": "VASP 6.6.1, with our DFT code for the band gap and the permittivities, and pydefect 0.10.1 for the correction"}, "notes": ["Charges from 0 to −2 were calculated, in a supercell of 108 atoms whose images lie 13.4 Å apart. There, at one mean-value k-point, away from Γ, VASP relaxed ten defect structures with PBEsol, and then, with r²SCAN, the best at each charge that the defect held. A relaxation stops, often at its first step in the second functional, once it is predicted to gain under 4 meV more in the first or 8 meV in the second, and that gain is counted. One that runs out of steps may have up to 50 meV left. The size correction (after Kumagai and Oba) uses a static permittivity of 8.8 to 10.4 by axis.", "VASP then ran HSE06 on one of the defect's structures and on the perfect cell, with the atoms held. Those are the states that were stable in r²SCAN or might become so, and the hybrid hasn't tested any other charge. The valence-band top is the perfect cell's highest level, moved by r²SCAN's step from its k-point to the true top, and the gap of 1.2 eV is HSE06's by our DFT code.", "Only its likeliest places were calculated, so a lower one may have been missed. Only the nearest neighbours are listed, so longer bonds may be left out.", "The remaining notes are on the crystal's structure and ground state.", "r²SCAN puts Cu's and Ag's filled d levels too high, so such a compound's gap is typically 0.6 to 1.1 eV too narrow, and can close."], "values": {"host_band_gap_eV": 1.21, "stable_charges": [0], "further_charges_may_be_stable": true, "transition_levels": []}, "structure": {"cell": {"a": 13.358, "c": 7.929}, "sites": [["K", "2a", 0, 0, 0], ["K", "4f", "1/3", "2/3", 0.0006], ["Ag", "6g", 0.475, 0, 0], ["Ag", "6h", 0.3085, 0.0036, 0.25], ["Ag", "6h", 0.3574, 0.3579, 0.25], ["Ag", "12i", 0.1541, 0.8208, 0.0004], ["S", "6h", 0.0895, 0.8728, 0.25], ["S", "6h", 0.1167, 0.5397, 0.25], ["S", "6h", 0.449, 0.2239, 0.25]], "relaxed_in": "r²SCAN", "starting_structure": "a measured one from the Crystallography Open Database"}, "ground_state": {"method": "r²SCAN", "program": "our DFT code", "energy_above_hull_meV_per_atom": 0, "magnetic_order": "none"}, "notes_on_the_results": {"notes": ["The defect is neutral at every Fermi level, with no level found in the gap. No positive state was found to be stable in the gap. No negative state was found to be stable in the gap.", "Counting from the valence-band top, the study from r²SCAN's energies, in the same gap, has no level in the gap.", "At a charge of 0, it has 1 S at 2.15 Å and 1 Ag at 2.36 Å, and one S atom has moved 0.7 Å away from it.", "No run was made at a positive charge, since the search stops where PBEsol shows no level of the defect's own for more holes, so such a state isn't ruled out."], "on_the_method": {"known_error": "This sort of defect wasn't checked systematically, but donors' levels deeper than 0.1 eV were 0.3 eV from measured ones on average, and anion vacancies' 0.5 eV."}}, "run_times": {"this_property": ["Our DFT code, r²SCAN single point (54 atoms, 12 k-points): 67 s on 4 vCPUs (Intel Xeon).", "Our DFT code, HSE06 single point, 2 runs (54 atoms, 12 k-points): 7.3 to 8.2 min each on 32 vCPUs (Intel Xeon).", "Our DFT code, r²SCAN single point with band energies (54 atoms, 36 k-points, bands at 4 k-points): 53 s on 16 vCPUs (Intel Xeon).", "Our DFT code, r²SCAN DFPT Γ-point phonons, permittivity and Born charges with their ground state (54 atoms, 36 k-points, 96-point k-mesh for the density and further k-points of its own for the field's response): 31 min on 16 vCPUs (Intel Xeon).", "pydefect, finite-size charge corrections, 7 runs: 2 to 4 s each on 4 vCPUs (AMD EPYC), summing to 21 s.", "Its runs, timed or not, include those on the perfect crystal, and the semilocal search for the defect's structures."]}}